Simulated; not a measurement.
{"formula": "Na2LiGaP2", "space_group": "Cmce", "property": "effective masses", "method": {"name": "r²SCAN without spin–orbit coupling or phonons, as the bare bands' conductivity masses, averaged over each edge's carriers at 300 K", "program": "The DFT code and BoltzTraP2 26.3.1", "known_error": "In our tests against HSE06 with spin–orbit coupling, r²SCAN's mean masses were 8% off for the electrons of 12 semiconductors and 13% off for the holes of nine, which were mostly too light."}, "notes": ["A carrier's mass is the harmonic mean over directions.", "The distance to the next band is the least at one k-point, among the states within 0.1 eV of the edge.", "Coordinates of k are in the reciprocal axes of the conventional cell.", "The remaining notes are on the crystal's structure and ground state.", "The gap in r²SCAN is typically 20 to 30% too narrow, by our tests."], "caution": "Some of these results are doubtful; see the notes after them.", "values": {"electron_mass_mₑ": 0.85, "electron_masses_by_direction_mₑ": {"along b": 0.81, "along c": 0.84, "along a": 0.91}, "electron_density_of_states_mass_mₑ": 2.0, "effective_density_of_conduction_states_at_300_K_per_cm3": 7.2e+19, "conduction_bottom_at": "near k = (0.37, 0, 0)", "distance_to_the_next_conduction_band_eV": 0.0, "hole_mass_mₑ": 0.74, "hole_masses_by_direction_mₑ": {"along c": 0.52, "along a": 0.56, "along b": 3.0}, "hole_density_of_states_mass_mₑ": 1.2, "effective_density_of_valence_states_at_300_K_per_cm3": 3.1e+19, "valence_top_at": "Γ", "distance_to_the_next_valence_band_eV": 0.06}, "structure": {"cell": {"a": 11.641, "b": 13.576, "c": 5.727}, "sites": [["Na", "8e", 0.25, 0.1792, 0.25], ["Na", "8f", 0, 0.177, 0.7174], ["Li", "8d", 0.381, 0, 0], ["Ga", "8d", 0.132, 0, 0], ["P", "8e", 0.25, 0.3959, 0.25], ["P", "8f", 0, 0.1041, 0.2145]], "relaxed_in": "r²SCAN", "starting_structure": "a calculated one from the Open Quantum Materials Database"}, "ground_state": {"method": "r²SCAN", "program": "dft", "energy_above_hull_meV_per_atom": 0, "magnetic_order": "none"}, "notes_on_the_results": {"notes": ["HSE06 puts the conduction bottom at Γ, so the electrons' masses may differ from these."]}, "run_times": {"this_property": ["r²SCAN single point with band energies, 6 runs (24 atoms, 24 k-points): from 12 s (bands at 30 k-points) to 53 s (bands at 320 k-points) on 16 vCPUs (Intel Xeon), summing to 3.6 min.", "BoltzTraP2, band interpolation and Boltzmann transport (24 atoms, 7 bands, 688 irreducible k-points): 17 s on 4 vCPUs (AMD EPYC).", "Together these used 59 vCPU-minutes."]}}